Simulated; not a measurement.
{"formula": "CuMg3O4", "space_group": "Cmmm", "property": "vacancy", "of": {"defect": "O vacancy", "site": ["O", "4h", 0.267, 0, 0.5], "charge": 0}, "method": {"name": "r²SCAN supercell, relaxed in a fixed cell", "program": "dft", "known_error": "In 25 pure metals the vacancy's energy was 0.3 eV from the measured one on average and up to 1.1 eV off, and O's in twelve oxides 0.8 eV and up to 1.9; no alloy or metallic compound was checked, and of magnetic compounds only two oxides, whose O vacancies were 0.3 and 0.9 eV too high."}, "notes": ["It is in an antiferromagnetic supercell of 96 atoms that repeats every 10.2 Å.", "In the compound the chemical potential of O is at most its element's, and wherever it is lower, the vacancy costs less by as much.", "Only the neutral defect was calculated, though in a crystal with a gap a charged one may cost less.", "An element's sites are numbered in the order in which the structure lists them.", "The remaining notes are on the crystal's structure and ground state.", "r²SCAN can choose the wrong magnetic order, or give one to a crystal that really has none."], "caution": "The crystal's structure or ground state is in some doubt; see the notes after the results.", "values": {"formation_energy_with_its_atom_put_in_its_element_eV": 4.29, "the_same_with_no_atom_moved_eV": 5.18, "element_as": "O₂ molecules", "change_of_net_moment_muB": 2.0}, "structure": {"cell": {"a": 6.068, "b": 8.168, "c": 3.023}, "sites": [["Cu", "2a", 0, 0, 0], ["Mg", "2b", 0.5, 0, 0], ["Mg", "4f", 0.25, 0.25, 0.5], ["O", "4h", 0.267, 0, 0.5], ["O", "4i", 0, 0.2416, 0]], "relaxed_in": "r²SCAN", "starting_structure": "a calculated one from the Alexandria database"}, "ground_state": {"method": "r²SCAN", "program": "dft", "energy_above_hull_meV_per_atom": 64, "magnetic_order": "antiferromagnetic"}, "notes_on_the_results": {"notes": ["Of the sites that DFT relaxed, the cheapest is O1.", "Relaxing moves the nearest atoms: 4 Mg by 0.13 Å outwards on average; 2 Cu by 0.10 Å inwards.", "The crystal's gap in r²SCAN is 0.42 eV, and the vacancy leaves 4.0 electrons in it, about 0.3 eV above the valence band (from 0.1 to 0.7 eV in this cell). In so small a cell, the vacancy's energy can lie 0.5 eV from a lone one's.", "A learned potential (PET-OMat) gave DFT its first guesses, and found no other low minimum by pushing the atoms around this vacancy. From the undistorted crystal, DFT reached the same energy. Also relaxed: O2, 0.67 eV higher (its largest move is Mg's 0.16 Å and its highest filled level lies about 0.6 eV above the valence band).", "The remaining notes are on the crystal's structure and ground state.", "Another structure of this formula, one from the Materials Project in space group Pm-3m, lies 33 meV per atom below the crystal.", "Without a U, the gap in r²SCAN of a compound with moments on an open d shell can be several times too narrow."]}, "run_times": {"this_property": ["The learned potential PET-OMat, relaxations of a supercell with a vacancy (95 atoms, 2 defect positions): 34 s on 16 vCPUs (AMD EPYC).", "r²SCAN relaxation in a fixed cell, 4 runs (16 k-points, spin-polarised): from 2.2 min (95 atoms, 5 steps) to 5.6 min (95 atoms, 7 steps) on 16 vCPUs (Intel Xeon), summing to 15 min.", "r²SCAN single point, 8 runs (spin-polarised): from 14 s (16 atoms, 270 k-points) to 3.0 min (95 atoms, 45 k-points) on 16 vCPUs, summing to 13 min.", "r²SCAN single point (16 atoms, 96 k-points, spin-polarised): 18 s on 4 vCPUs (Intel Xeon).", "Together these used 7.7 vCPU-hours.", "Its runs, timed or not, include those on the perfect crystal, but not any shared ones behind its element's energy."]}}